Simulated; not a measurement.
{"material": "Ni(001) on HfSi₂(111) (C49 structure)", "family": "metal films on ceramics with which they would react", "design": {"metal": "Ni(001)", "substrate": "HfSi2(111)"}, "interface": "Ni(001) on HfSi₂(111) (C49 structure)", "metal_structure": "fcc", "model": "A clean film on a clean face, at 0 K. It is strained to a common cell with at least six of its atoms to a layer, and never to a smaller one or a multiple of that, even where the two lattices match, so it usually meets the face at many different sites. The work of adhesion is the work to part them, or twice the metal's surface energy if that is less. The contact angle follows from it by the Young–Dupré equation.", "method": "r²SCAN+rVV10 with PAW at 450 eV, in the DFT code. The learned potential PET-MAD searched for the face's reconstruction and the film's placing, and DFT relaxed the lowest that it found, with the ceramic's lower half held and the film's outer layers rigid. There is no dipole correction. Each material's crystal and surface energy, and an insulator's band edges, were calculated once beforehand, and aren't among this design's timed runs.", "check_against_measurements": {"summary": "This method failed its check. On 45 pairs that would react, changes in the work of adhesion were 1.3 J/m² from those of liquid drops, mostly read at second hand, where 0.45 was allowed and predicting none gives 0.94. Under half of the large changes had the right sign. The drops' works were divided by 0.78, for temperature. A real drop lies on the products of its reaction, while this film lies on the unreacted crystal. The angle was not scored, and the height and any barrier are unchecked.", "properties": {}}, "known_limit": "The work to part is the strained film's, while the metal's surface energy is the unstrained one. The contact angle, the cap on the work of adhesion and any interface energy therefore mix the two, and may be biased where the strain changes the film's area by over 5%, as it does in this cell. The size of that bias wasn't calculated.", "warnings": ["The pair was screened for reactions by a potential with no spin, which can miss this metal's."], "work_of_adhesion_J_per_m2": 4.62, "work_to_part_J_per_m2": 4.62, "work_to_part_before_sides_relax_J_per_m2": 5.37, "work_to_part_by_PET_MAD_J_per_m2": 4.59, "given_back_as_sides_relax_J_per_m2": {"film": 0.25, "ceramic": 0.5}, "contact_angle_degrees": 54, "metal_surface_energy_J_per_m2": 2.91, "ceramic_surface_energy_mean_of_both_faces_J_per_m2": 1.94, "first_layer_above_highest_ceramic_atom_angstrom": 1.32, "first_layer_to_nearest_ceramic_atom": {"Ni–Si": {"least_angstrom": 2.17, "mean_angstrom": 2.24, "film_atoms": 12, "film_atoms_near_the_least": 12, "near_means_within_angstrom": 0.35}, "Ni–Hf": {"least_angstrom": 2.6, "mean_angstrom": 2.95, "film_atoms": 12, "film_atoms_near_the_least": 7, "near_means_within_angstrom": 0.35}}, "in_the_top_angstrom_of_a_cell_of_the_bare_face": "3 Si and 1 Hf", "area_angstrom2": 76.0, "film_principal_strains": [0.0512, 0.0032], "angle_as_laid_between_film_shortest_in_plane_bond_and_face_shortest_repeat_degrees": 0.0, "k_mesh": [5, 2, 1], "crystals": ["HfSi₂ is indexed in Cmcm, with a = 3.652 Å, b = 14.527 Å, c = 3.636 Å, as DFT relaxed it. It started from the Crystallography Open Database's entry 1538646, which PET-MAD relaxed first."], "structure_relaxed_by_PET_MAD": {"cell_angstrom": [[0.89, 5.075, 0.0], [-14.088, 5.075, 0.0], [0.0, 0.0, 26.808]], "elements": ["Si", "Si", "Hf", "Hf", "Hf", "Hf", "Si", "Si", "Si", "Si", "Si", "Si", "Si", "Si", "Hf", "Hf", "Hf", "Hf", "Si", "Si", "Si", "Si", "Si", "Si", "Si", "Si", "Hf", "Hf", "Hf", "Hf", "Si", "Si", "Si", "Si", "Si", "Si", "Si", "Si", "Hf", "Hf", "Hf", "Hf", "Si", "Si", "Si", "Si", "Si", "Si", "Ni", "Ni", "Ni", "Ni", "Ni", "Ni", "Ni", "Ni", "Ni", "Ni", "Ni", "Ni", "Ni", "Ni", "Ni", "Ni", "Ni", "Ni", "Ni", "Ni", "Ni", "Ni", "Ni", "Ni", "Ni", "Ni", "Ni", "Ni", "Ni", "Ni", "Ni", "Ni", "Ni", "Ni", "Ni", "Ni", "Ni", "Ni", "Ni", "Ni", "Ni", "Ni", "Ni", "Ni", "Ni", "Ni", "Ni", "Ni"], "positions_angstrom": [[0.734, 4.482, 5.5], [-6.756, 4.482, 5.5], [-0.493, 2.049, 5.962], [-7.092, 7.124, 5.962], [-4.289, 5.287, 6.672], [-11.778, 5.287, 6.672], [-5.372, 2.851, 6.435], [-11.971, 7.926, 6.435], [-2.178, 3.672, 7.382], [-9.668, 3.672, 7.382], [-2.649, 1.128, 7.366], [-9.248, 6.204, 7.366], [-5.917, 6.951, 8.247], [-13.406, 6.951, 8.247], [0.334, 4.528, 8.323], [-7.155, 4.528, 8.323], [-4.242, 2.744, 9.064], [-10.841, 7.82, 9.064], [-4.461, 5.386, 9.253], [-11.951, 5.386, 9.253], [-2.183, 1.068, 9.964], [-8.782, 6.144, 9.964], [-1.746, 3.607, 9.966], [-9.235, 3.607, 9.966], [-6.016, 4.356, 10.773], [-12.622, 9.457, 10.771], [0.314, 1.953, 10.927], [-6.303, 6.998, 10.88], [-3.347, 5.132, 11.659], [-10.818, 5.175, 11.688], [-4.72, 2.7, 11.756], [-11.272, 7.826, 11.768], [-1.27, 3.539, 12.498], [-8.728, 3.476, 12.508], [-1.71, 0.983, 12.477], [-8.307, 6.021, 12.511], [-5.188, 7.229, 14.825], [-12.761, 6.947, 13.973], [-6.209, 4.408, 13.445], [-12.821, 9.553, 13.435], [-3.461, 2.431, 13.965], [-10.029, 7.766, 14.009], [-3.586, 5.045, 14.472], [-11.045, 5.314, 14.517], [-1.225, 1.284, 14.881], [-7.572, 7.921, 14.894], [-0.968, 3.857, 14.882], [-8.245, 5.426, 14.885], [-8.807, 9.333, 16.131], [-8.283, 11.877, 16.299], [-10.673, 12.011, 16.086], [-12.954, 12.568, 16.1], [-15.535, 13.008, 16.279], [-17.871, 13.7, 16.049], [-20.275, 14.037, 16.196], [-11.254, 9.391, 16.127], [-13.515, 9.981, 16.219], [-15.178, 15.586, 16.119], [-17.487, 16.117, 16.361], [-19.875, 16.466, 16.217], [-7.706, 7.83, 17.91], [-7.272, 10.326, 17.92], [-9.722, 10.711, 17.916], [-12.105, 11.093, 17.891], [-14.513, 11.538, 17.892], [-16.945, 12.035, 17.943], [-19.361, 12.517, 17.922], [-9.279, 13.272, 17.929], [-11.668, 13.608, 17.919], [-14.082, 14.098, 17.91], [-16.508, 14.536, 17.937], [-18.918, 14.99, 17.953], [-8.701, 9.253, 19.575], [-8.256, 11.791, 19.575], [-10.678, 12.214, 19.575], [-13.101, 12.637, 19.575], [-15.523, 13.06, 19.575], [-17.945, 13.483, 19.575], [-20.368, 13.906, 19.575], [-11.124, 9.676, 19.575], [-13.546, 10.099, 19.575], [-15.078, 15.598, 19.575], [-17.5, 16.021, 19.575], [-19.922, 16.444, 19.575], [-7.713, 7.773, 21.308], [-7.268, 10.311, 21.308], [-9.69, 10.734, 21.308], [-12.112, 11.156, 21.308], [-14.534, 11.58, 21.308], [-16.957, 12.002, 21.308], [-19.379, 12.425, 21.308], [-9.245, 13.271, 21.308], [-11.667, 13.694, 21.308], [-14.089, 14.117, 21.308], [-16.512, 14.54, 21.308], [-18.934, 14.963, 21.308]]}, "structure_relaxed_by_DFT": {"cell_angstrom": [[0.89, 5.075, 0.0], [-14.088, 5.075, 0.0], [0.0, 0.0, 26.808]], "elements": ["Si", "Si", "Hf", "Hf", "Hf", "Hf", "Si", "Si", "Si", "Si", "Si", "Si", "Si", "Si", "Hf", "Hf", "Hf", "Hf", "Si", "Si", "Si", "Si", "Si", "Si", "Si", "Si", "Hf", "Hf", "Hf", "Hf", "Si", "Si", "Si", "Si", "Si", "Si", "Si", "Si", "Hf", "Hf", "Hf", "Hf", "Si", "Si", "Si", "Si", "Si", "Si", "Ni", "Ni", "Ni", "Ni", "Ni", "Ni", "Ni", "Ni", "Ni", "Ni", "Ni", "Ni", "Ni", "Ni", "Ni", "Ni", "Ni", "Ni", "Ni", "Ni", "Ni", "Ni", "Ni", "Ni", "Ni", "Ni", "Ni", "Ni", "Ni", "Ni", "Ni", "Ni", "Ni", "Ni", "Ni", "Ni", "Ni", "Ni", "Ni", "Ni", "Ni", "Ni", "Ni", "Ni", "Ni", "Ni", "Ni", "Ni"], "positions_angstrom": [[0.734, 4.482, 5.5], [-6.756, 4.482, 5.5], [-0.493, 2.049, 5.962], [-7.092, 7.124, 5.962], [-4.289, 5.287, 6.672], [-11.778, 5.287, 6.672], [-5.372, 2.851, 6.435], [-11.971, 7.926, 6.435], [-2.178, 3.672, 7.382], [-9.668, 3.672, 7.382], [-2.649, 1.128, 7.366], [-9.248, 6.204, 7.366], [-5.917, 6.951, 8.247], [-13.406, 6.951, 8.247], [0.334, 4.528, 8.323], [-7.155, 4.528, 8.323], [-4.242, 2.744, 9.064], [-10.841, 7.82, 9.064], [-4.461, 5.386, 9.253], [-11.951, 5.386, 9.253], [-2.183, 1.068, 9.964], [-8.782, 6.144, 9.964], [-1.746, 3.607, 9.966], [-9.235, 3.607, 9.966], [-6.008, 4.361, 10.795], [-12.63, 9.454, 10.798], [0.322, 1.943, 10.931], [-6.29, 6.994, 10.881], [-3.347, 5.139, 11.655], [-10.827, 5.177, 11.693], [-4.719, 2.707, 11.767], [-11.267, 7.83, 11.796], [-1.29, 3.541, 12.481], [-8.745, 3.487, 12.465], [-1.718, 0.986, 12.467], [-8.309, 6.024, 12.47], [-5.203, 7.231, 14.801], [-12.725, 6.904, 13.912], [-6.202, 4.428, 13.493], [-12.83, 9.524, 13.497], [-3.482, 2.433, 14.006], [-9.992, 7.754, 14.024], [-3.593, 5.037, 14.484], [-11.022, 5.306, 14.495], [-1.249, 1.272, 14.881], [-7.526, 7.978, 14.846], [-1.01, 3.853, 14.876], [-8.262, 5.47, 14.868], [-8.79, 9.348, 16.143], [-8.256, 11.911, 16.33], [-10.654, 12.035, 16.093], [-12.945, 12.573, 16.051], [-15.534, 12.995, 16.306], [-17.881, 13.675, 16.121], [-20.278, 14.068, 16.223], [-11.244, 9.437, 16.164], [-13.531, 9.985, 16.242], [-15.188, 15.579, 16.133], [-17.5, 16.126, 16.366], [-19.896, 16.5, 16.211], [-7.702, 7.848, 17.942], [-7.267, 10.337, 17.956], [-9.715, 10.724, 17.933], [-12.111, 11.106, 17.906], [-14.514, 11.553, 17.92], [-16.951, 12.034, 17.969], [-19.366, 12.528, 17.945], [-9.276, 13.29, 17.96], [-11.673, 13.608, 17.93], [-14.082, 14.103, 17.942], [-16.507, 14.544, 17.966], [-18.923, 15.012, 17.979], [-8.701, 9.263, 19.616], [-8.256, 11.801, 19.616], [-10.678, 12.224, 19.616], [-13.101, 12.647, 19.616], [-15.523, 13.07, 19.616], [-17.945, 13.493, 19.616], [-20.368, 13.916, 19.616], [-11.124, 9.686, 19.616], [-13.546, 10.109, 19.616], [-15.078, 15.608, 19.616], [-17.5, 16.031, 19.616], [-19.922, 16.454, 19.616], [-7.713, 7.783, 21.35], [-7.268, 10.321, 21.35], [-9.69, 10.744, 21.35], [-12.112, 11.167, 21.35], [-14.534, 11.59, 21.35], [-16.957, 12.012, 21.35], [-19.379, 12.436, 21.35], [-9.245, 13.281, 21.35], [-11.667, 13.704, 21.35], [-14.089, 14.127, 21.35], [-16.512, 14.55, 21.35], [-18.934, 14.973, 21.35]]}, "notes_on_the_results": {"warnings": ["The ceramic itself would cleave for less than the work of adhesion, at 3.88 J/m².", "By PET-MAD's energies of known phases, these two would react, by 0.54 eV an atom. This is their contact before any new phase has grown."]}, "run_times": ["search of a film's placings with PET-MAD (96 atoms): 114 s on 16 vCPUs (AMD EPYC).", "r²SCAN+rVV10 relaxation of a slab, 5 runs (48 to 96 atoms): 107 to 3,718 s each on 16 vCPUs (Intel Xeon)."]}